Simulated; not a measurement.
{"formula": "Hg2P2Se6", "space_group": "C2/c", "property": "point defect", "of": {"defect": "As on Se's site", "site": ["Se", "8f", 0.1279, 0.1996, 0.6124]}, "method": {"name": "HSE06 supercell at one k-point, with the atoms held where r²SCAN+rVV10 left them after a search in PBEsol, and corrected for its size", "program": "VASP 6.6.1, with our DFT code for the band gap and the permittivities, and pydefect 0.10.1 for the correction", "known_error": "Only two deep acceptors' levels were checked, which were 0.06 and 0.13 eV deeper than measured; it binds localised holes less deeply than our study in r²SCAN, by up to 2 eV in the widest gaps."}, "notes": ["Charges from +3 to −1 were calculated, in a supercell of 60 atoms whose images lie 11.4 Å apart. There, at one mean-value k-point, away from Γ, VASP relaxed 18 defect structures with PBEsol, and then, with r²SCAN+rVV10, the best at each charge that the defect held. A relaxation stops, often at its first step in the second functional, once it is predicted to gain under 4 meV more in the first or 8 meV in the second, and that gain is counted. One that runs out of steps may have up to 50 meV left. The size correction (after Kumagai and Oba) uses a static permittivity taken as 7.7 to 17.9 by axis. In our DFT code's perturbation theory with r²SCAN a polar vibration is too near zero in frequency to fix the permittivity, and that vibration is taken as real and very soft. Of three sites it is on the one that is lowest at a charge of −1, by 0.13 and 0.36 eV in PBEsol. Its other charges were started only there, and on another site its levels may differ.", "Only the nearest neighbours are listed, so longer bonds may be left out.", "The remaining notes are on the crystal's structure and ground state.", "The gap in r²SCAN+rVV10 is typically 20 to 30% too narrow, by our tests."], "caution": "Some of these results are doubtful; see the notes after them.", "values": {"host_band_gap_eV": 1.9, "stable_charges": [3, 1, -1], "further_charges_may_be_stable": true, "transition_levels": [{"charges": "+3/+1", "above_valence_band_eV": 0.37, "below_conduction_band_eV": 1.53}, {"charges": "+1/-1", "above_valence_band_eV": 0.67, "below_conduction_band_eV": 1.23}]}, "structure": {"cell": {"a": 6.572, "b": 11.445, "c": 13.691, "beta": 98.28}, "sites": [["Hg", "8f", 0.1765, 0.0918, 0.4393], ["P", "8f", 0.206, 0.2339, 0.9168], ["Se", "8f", 0.1188, 0.4186, 0.1227], ["Se", "8f", 0.1279, 0.1996, 0.6124], ["Se", "8f", 0.2142, 0.1096, 0.1583]], "relaxed_in": "r²SCAN+rVV10", "starting_structure": "a measured one from the Crystallography Open Database"}, "ground_state": {"method": "r²SCAN+rVV10", "program": "our DFT code", "energy_above_hull_meV_per_atom": 0, "magnetic_order": "none"}, "notes_on_the_results": {"notes": ["VASP then ran HSE06 on six of the defect's structures and on the perfect cell, with the atoms held. Those are the states that were stable in r²SCAN or might become so, and the hybrid hasn't tested any other charge. The valence-band top is the perfect cell's highest level, moved by r²SCAN's step from its k-point to the true top, and the gap of 1.9 eV is HSE06's by our DFT code. These values leave out spin–orbit coupling, which narrows the ground state's gap by 0.04 eV.", "As the Fermi level rises through the gap, the defect's charge goes from +3 to +1, then −1. (+3/+1) lies 0.37 eV above the valence-band top and 1.53 eV below the conduction-band bottom. It takes more than one electron at once (negative U), and there the charge +2 lies 0.24 eV higher. (+1/−1) lies 0.67 eV above the valence-band top and 1.23 eV below the conduction-band bottom. It takes more than one electron at once, but there the charge 0 lies 0.02 eV higher, so near that a negative U isn't shown.", "Counting from the valence-band top, the study from r²SCAN+rVV10's energies, in the same gap, has (+3/+1) at 0.31 eV; (+1/0) at 0.48 eV; (0/−1) at 0.61 eV. That study's energy at a charge of 0 isn't plain r²SCAN's, whose self-interaction tends to spread a carrier. The trapped hole's energy is taken from its orbital, as calculated in the same structure without that carrier.", "At a charge of −1, it has 1 P at 2.28 Å and 2 Hg at 2.57 Å, where Se had 1 P at 2.21 Å and 1 Hg at 2.73 Å. At a charge of +1, it has 2 Se at 2.54 Å, 1 Hg at 2.60 Å and 1 P at 3.01 Å, where Se had 1 P at 2.21 Å, and lies 1.2 Å off the site, and 2 Hg atoms have moved 1.3 to 1.5 Å off their sites. At a charge of +3, it has 3 Se at 2.43 to 2.54 Å, where Se had 1 P at 2.21 Å (of which 1 P is now 3.71 Å away), and lies 1.9 Å off the site, and one Hg atom has moved 1.2 Å away from the defect's site.", "With self-interaction taken out, the study in r²SCAN traps a hole 0.61 eV from the valence-band top, at a charge of 0. Methods can differ by half an eV or more on such a carrier, even on one structure.", "At a charge of +3 at least one starting structure didn't settle, or rearranged the whole cell, and is left out."]}, "run_times": {"this_property": ["Our DFT code, r²SCAN single point (20 atoms, 24 k-points): 17 s on 4 vCPUs (AMD EPYC).", "Our DFT code, r²SCAN single point (20 atoms, 105 k-points): 13 s on 16 vCPUs (AMD EPYC).", "Our DFT code, r²SCAN single point with band energies, 3 runs (20 atoms): from 7 s (45 k-points, bands at 4 k-points) to 27 s (24 k-points, bands at 67 k-points) on 16 vCPUs, summing to 53 s.", "Our DFT code, r²SCAN single point with band energies, 2 runs (20 atoms, 24 k-points): 19 s (bands at 5 k-points) and 24 s (bands at 8 k-points) on 4 vCPUs (AMD EPYC).", "Our DFT code, HSE06 single point with band energies (20 atoms, 30 k-points, bands at 4 k-points): 3.0 min on 32 vCPUs (Intel Xeon).", "Our DFT code, r²SCAN DFPT Γ-point phonons, permittivity and Born charges with their ground state (20 atoms, 50 k-points, further k-points of its own for the field's response): 1.8 min on 16 vCPUs (AMD EPYC).", "pydefect, finite-size charge corrections, 42 runs: 1 to 6 s each on 4 vCPUs, summing to 2.2 min.", "Its runs, timed or not, include those on the perfect crystal, and the semilocal search for the defect's structures."]}}